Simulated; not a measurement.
{"formula": "AgBr5", "space_group": "P2_1/m", "property": "Bader charges", "method": {"name": "r²SCAN+rVV10, with Bader's analysis of the density", "program": "our DFT code", "known_error": "In our tests on over 100 crystals, our DFT code's and VASP's mean charges of an element differed by 0.01 e in the median, and by about 0.3 e at most, in perchlorates, where our DFT code's match a calculation with all the electrons."}, "notes": ["Sites are numbered by element in the order of the structure's list, and are given only where an element's atoms differ by 0.05 e or more.", "A Bader charge is not an oxidation state: in a salt it's usually smaller, and in an alloy it also counts how the atoms share the space.", "Our own script averages the atoms' charges, and gives any maximum of the density on a bond between two like atoms of a non-metal or metalloid to those atoms.", "The remaining notes are on the crystal's structure and ground state.", "r²SCAN+rVV10 puts Cu's and Ag's filled d levels too high, so such a compound's gap is typically 1 to 2 eV too narrow, and can close."], "structure": {"cell": {"a": 5.711, "b": 11.671, "c": 6.341, "beta": 103.83}, "sites": [["Ag", "2e", 0.2092, 0.25, 0.1291], ["Br", "2e", 0.663, 0.25, 0.2941], ["Br", "4f", 0.1068, 0.5743, 0.9187], ["Br", "4f", 0.274, 0.1505, 0.6734]], "relaxed_in": "r²SCAN+rVV10", "starting_structure": "a calculated one from the Alexandria database"}, "values": {"mean_charges_e": {"Ag": 0.53, "Br": -0.11}, "charges_of_unlike_sites_e": {"Br1": -0.34, "Br2": -0.07, "Br3": -0.02}, "mean_basin_volumes_Å3": {"Ag": 22.2, "Br": 33.8}}, "ground_state": {"method": "r²SCAN+rVV10", "program": "our DFT code", "energy_above_hull_meV_per_atom": 126, "magnetic_order": "none"}, "notes_on_the_results": {"notes": ["The basins leave out 7% of the cell, where the density is under 0.001 electrons per bohr³."]}, "run_times": {"this_property": ["Our DFT code, r²SCAN+rVV10 single point with Bader charges (12 atoms, 100 k-points): 14 s on 16 vCPUs (Intel Xeon)."]}}